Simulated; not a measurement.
{"formula": "CaMg(CO3)2", "space_group": "R-3", "property": "point defect", "of": {"defect": "Co on Mg's site"}, "method": {"name": "r²SCAN supercell at one k-point, searched from several starting structures in PBEsol, relaxed in VASP, given its energies by single points in our DFT code, corrected for its size, and set against HSE06's band edges", "program": "VASP 6.6.1 for the supercells' structures, with our DFT code for their energies, our DFT code for the band edges and the permittivity, and pydefect 0.10.1 for the correction", "known_error": "Twenty-nine levels of Ti to Cu, nearly all in tetrahedral semiconductors, were 0.2 eV from measured ones on average, but both in gaps of over 3.5 eV were 0.8 too high; formation energies were 0.5 eV off for Schottky and Frenkel pairs, nearly all in halides, and a like calculation of neutral oxygen vacancies was 0.8 eV off. All those tests but the oxygen vacancies' had VASP's energies for the supercells, and not our DFT code's. The cells weren't relaxed again in our DFT code, which would usually change the energies only slightly. A capture's relaxation and emission peak are more sensitive to that."}, "notes": ["Charges from +3 to −1 were calculated, in a supercell of 80 atoms whose images lie 9.6 Å apart. There, at one mean-value k-point, away from Γ, VASP relaxed 21 defect structures with PBEsol, and then, with r²SCAN, the best at each charge that the defect held. A relaxation stops, often at its first step in the second functional, once it is predicted to gain under 4 meV more in the first or 8 meV in the second, and that gain is counted. One that runs out of steps may have up to 50 meV left. The size correction (after Kumagai and Oba) uses a static permittivity of 6.4 to 8.0 by axis.", "Where Co has a partly filled d or f shell, its levels are less sure, since r²SCAN misplaces such a shell.", "The remaining notes are on the crystal's structure and ground state.", "The gap in r²SCAN is typically 20 to 30% too narrow, by our tests."], "caution": "Some of these results are doubtful; see the notes after them.", "structure": {"cell": {"a": 4.81, "c": 15.937}, "sites": [["Ca", "3a", 0, 0, 0], ["Mg", "3b", 0, 0, 0.5], ["C", "6c", 0, 0, 0.2427], ["O", "18f", 0.0342, 0.2826, 0.2437]], "relaxed_in": "r²SCAN", "starting_structure": "a measured one from the Crystallography Open Database"}, "values": {"host_band_gap_eV": 7.21, "stable_charges": [2, 1, 0, -1], "transition_levels": [{"charges": "+2/+1", "above_valence_band_eV": 0.34, "below_conduction_band_eV": 6.87}, {"charges": "+1/0", "above_valence_band_eV": 1.97, "below_conduction_band_eV": 5.24}, {"charges": "0/-1", "above_valence_band_eV": 5.37, "below_conduction_band_eV": 1.84}], "formation_energy_with_fermi_level_at_valence_band_top_eV": {"+2": -2.28, "+1": -1.94, "0": 0.03, "-1": 5.41}, "formation_energy_with_fermi_level_in_mid_gap_eV": 0.03, "growth_for_these_energies": {"favours_the_defect": "most", "chemical_potentials_from_elements_at_0_K_eV": {"Co": -1.72, "Mg": -5.92}, "in_equilibrium_with": ["solid CaCO₃ from the Materials Project", "solid CoCO₃ from the Materials Project"]}, "unpaired_electrons": {"+2": 1, "+1": 0, "0": 3, "-1": 2}, "capture_of_a_carrier": {"charge_before": -1, "captures": "hole", "zero_phonon_line_eV": 5.37, "relaxation_energy_eV": null, "mean_phonon_energy_meV": null, "huang_rhys_factor": null, "classical_barrier_to_nonradiative_capture_eV": null, "emission_peak_if_radiative_eV": null, "emission_width_at_300_K_eV": null}}, "ground_state": {"method": "r²SCAN", "program": "our DFT code", "energy_above_hull_meV_per_atom": 0, "magnetic_order": "none"}, "notes_on_the_results": {"notes": ["Aligned by the mean electrostatic potential, HSE06's valence-band top lies 0.92 eV below r²SCAN's, and its conduction-band bottom 0.47 eV above r²SCAN's, whose gap is 5.83 eV with the supercell's settings. Unless it is said below, a deep level stays put while those edges move, so its depth changes by that edge's shift.", "The formation energies and levels are from single points in our DFT code with r²SCAN, at the same k-point, on the structures that VASP relaxed: the perfect cell's and the defect's at charges of +2, +1, 0 and −1. The elements' energies are our DFT code's too, as the chemical potentials are. The structures, the spins, the orbitals that decide which states count and the relaxation that follows a capture are VASP's. So are r²SCAN's own gap and band edges above, and the energy by which the perfect crystal traps a carrier, which therefore compares only roughly with the energies here.", "At a charge of +1, it has 6 O at 1.95 Å, where Mg had 6 O at 2.08 Å. At a charge of 0, with three unpaired electrons and 92% of the atoms' spin on one Co, it has 6 O at 2.10 Å, where Mg had 6 O at 2.08 Å. At a charge of +2, with one unpaired electron and 85% of the atoms' spin on one Co, it has 6 O at 1.92 Å, where Mg had 6 O at 2.08 Å. At a charge of −1, with two unpaired electrons and 96% of the atoms' spin on one Co, it has 6 O at 2.17 Å, where Mg had 6 O at 2.08 Å.", "At a charge of −1 the defect can capture a hole from the valence-band top, which frees 5.37 eV. The energy that the atoms then give to phonons is too sensitive to the small forces that were left on the initial structure, so it isn't given, and nor is what follows from it. Any error in HSE06's gap passes into these energies. Transitions within Co's own d or f shells weren't calculated. The hole is taken from its band's edge, though by this method it first traps itself in this crystal, by 1.05 eV, which would lower the zero-phonon line by as much.", "O₂ is taken as no richer than at 1000 K and 1 bar, and all else is at 0 K. With the Fermi level less than 1.94 eV above the valence-band top, or less than 1.81 eV below the conduction-band bottom, its energy is below zero, so it would form until it had pushed the Fermi level back.", "The level (+2/+1) lies inside r²SCAN's own valence band, and would leave the gap if it moved with that edge to HSE06's. By this method, the last hole at a charge of +2 is bound hardly more deeply, if at all, than one that traps itself in the perfect crystal, which gains 1.05 eV with its self-interaction avoided. So it may belong or pass to the host, and that charge may not be stable. Only the nearest neighbours are listed, so longer bonds may be left out. HSE06 often makes so wide a gap too narrow, by a few tenths of an eV or, in the widest, by over 2 eV, so levels may lie further from one edge or both than is given, and one just inside the true gap may be missed. The edges' error also passes into the formation energies of charged states, and of those with a shallow or localised carrier."]}, "run_times": {"this_property": ["Our DFT code, r²SCAN single point, 6 runs: from 5 s (10 atoms, 98 k-points) to 49 s (80 atoms, 1 k-point, spin-polarised, charged cell) on 4 vCPUs, summing to 2.9 min.", "Our DFT code, HSE06 single point with band energies (10 atoms, 4×4×4 k-mesh, bands at 3 k-points): 19 s on 16 vCPUs (AMD EPYC).", "Our DFT code, r²SCAN single point with band energies (10 atoms, 196 k-points, bands at 4 k-points): 6 s on 4 vCPUs (AMD EPYC).", "Our DFT code, r²SCAN DFPT Γ-point phonons, permittivity and Born charges with their ground state (10 atoms, 98 k-points, further k-points of its own for the field's response): 12 s on 16 vCPUs (AMD EPYC).", "pydefect, finite-size charge corrections, 22 runs: 2 to 3 s each on 4 vCPUs, summing to 51 s.", "Its runs, timed or not, include those on the perfect crystal, and any on an element, but not those behind its hull of competing phases."]}}